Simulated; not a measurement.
{"formula": "AgNbS3", "space_group": "P-1", "property": "electric field gradients and quadrupole couplings", "method": {"name": "r²SCAN+rVV10", "program": "dft", "known_error": "In our tests on 74 crystals, 83 quadrupole couplings of various elements lay typically 10% from the measured ones, and within 25% four times in five, though small ones can be far off."}, "notes": ["The gradients are for atoms at rest. Vzz is the tensor's principal value of largest size. A coupling is the size of eQVzz/h, for the isotope's tabulated quadrupole moment Q (Stone, IAEA, INDC(NDS)-0833, 2021). A site's number counts its element's sites in the structure's order.", "The remaining notes are on the crystal's structure and ground state.", "r²SCAN+rVV10 puts Cu's and Ag's filled d levels too high, so such a compound's gap is typically 0.6 to 1.1 eV too narrow, and can close."], "values": {"sites": {"Ag": {"Vzz_1e21_V_per_m2": 6.71, "asymmetry": 0.74}, "Nb": {"Vzz_1e21_V_per_m2": 6.43, "asymmetry": 0.76, "Vzz_axis": "at 59° to its shortest bond (to S)", "isotope": "93Nb", "quadrupole_coupling_size_MHz": 49.8, "highest_NQR_line_MHz": 7.89}, "S1": {"Vzz_1e21_V_per_m2": -2.97, "asymmetry": 0.6, "isotope": "33S", "quadrupole_coupling_size_MHz": 4.98, "highest_NQR_line_MHz": 2.64}, "S2": {"Vzz_1e21_V_per_m2": 2.24, "asymmetry": 0.79, "isotope": "33S", "quadrupole_coupling_size_MHz": 3.75, "highest_NQR_line_MHz": 2.06}, "S3": {"Vzz_1e21_V_per_m2": -3.25, "asymmetry": 0.68, "isotope": "33S", "quadrupole_coupling_size_MHz": 5.46, "highest_NQR_line_MHz": 2.93}}}, "structure": {"cell": {"a": 3.3, "b": 7.033, "c": 8.332, "alpha": 89, "beta": 90, "gamma": 79.52}, "sites": [["Ag", "2i", -0.0307, 0.4498, 0.1946], ["Nb", "2i", 0.208, 0.105, 0.7836], ["S", "2i", 0.1996, 0.121, 0.3276], ["S", "2i", 0.3196, 0.8167, 0.995], ["S", "2i", 0.3742, 0.6738, 0.3459]], "relaxed_in": "r²SCAN+rVV10", "starting_structure": "a calculated one from the Alexandria database"}, "ground_state": {"method": "r²SCAN+rVV10", "program": "dft", "energy_above_hull_meV_per_atom": 63, "magnetic_order": "none"}, "notes_on_the_results": {"notes": ["By Löwdin's projections, Nb's d orbitals hold 3.86 electrons, and dxy + dx²−y² − (dxz + dyz)/2 − dz² is +0.07, with z along the axis of Vzz. These counts move charge from anions to cations, so they compare only between sites with like neighbours, and to about 0.03 electron. A positive imbalance makes Vzz more positive, but uneven p orbitals, which aren't counted, often outweigh it.", "The remaining notes are on the crystal's structure and ground state.", "The crystal lies 63 meV per atom above another structure of this formula, one built by analogy with a form of AgTaS₃, in space group Cmcm."]}, "run_times": {"this_property": ["r²SCAN+rVV10 single point with electric field gradients (10 atoms, 216 k-points): 8 s on 16 vCPUs (AMD EPYC).", "r²SCAN+rVV10 single point (10 atoms, 216 k-points): 12 s on 16 vCPUs (AMD EPYC).", "Together these used 5.3 vCPU-minutes."]}}